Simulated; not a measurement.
{"formula": "GaTeF", "space_group": "Pm", "property": "point defect", "of": {"defect": "I on Te's site", "site": ["Te", "1a", 0.8468, 0, 0.3501]}, "method": {"name": "r²SCAN+rVV10 supercell at one k-point, searched from several starting structures in PBEsol, corrected for its size, and set against HSE06's band edges", "program": "VASP 6.6.1, with our DFT code for the band edges and the permittivity, and pydefect 0.10.1 for the correction"}, "notes": ["Charges from +1 to −3 were calculated, in a supercell of 48 atoms whose images lie 10.5 Å apart. There, at one mean-value k-point, away from Γ, VASP relaxed 21 defect structures with PBEsol, and then, with r²SCAN+rVV10, the best at each charge that the defect held. A relaxation stops, often at its first step in the second functional, once it is predicted to gain under 4 meV more in the first or 8 meV in the second, and that gain is counted. One that runs out of steps may have up to 50 meV left. The size correction (after Kumagai and Oba) uses a static permittivity of 6.1 to 15.0 by axis. Of two sites it is on the one that is lowest at a charge of +1, by 0.07 eV in PBEsol. Its other charges were started only there, and on another site its levels may differ.", "Only the nearest neighbours are listed, so longer bonds may be left out.", "The remaining notes are on the crystal's structure and ground state.", "The gap in r²SCAN+rVV10 is typically 20 to 30% too narrow, by our tests.", "With spin–orbit coupling a gap in r²SCAN+rVV10 is usually too narrow, so it needn't be nearer the real one than the gap without."], "caution": "Some of these results are doubtful; see the notes after them.", "values": {"stable_charges": null, "transition_levels": null, "formation_energy_with_fermi_level_at_valence_band_top_eV": null, "formation_energy_with_fermi_level_in_mid_gap_eV": null}, "structure": {"cell": {"a": 5.238, "b": 4.129, "c": 6.545, "beta": 105.33}, "sites": [["Ga", "1a", 0, 0, 0], ["Ga", "1b", 0.1374, 0.5, 0.5249], ["Te", "1a", 0.8468, 0, 0.3501], ["Te", "1b", 0.2873, 0.5, 0.9383], ["F", "1a", 0.6996, 0, 0.7894], ["F", "1b", 0.4294, 0.5, 0.433]], "relaxed_in": "r²SCAN+rVV10", "starting_structure": "a calculated one from the Alexandria database"}, "ground_state": {"method": "r²SCAN+rVV10", "program": "our DFT code", "energy_above_hull_meV_per_atom": 112, "magnetic_order": "none"}, "notes_on_the_results": {"notes": ["The band edges are HSE06's, by our DFT code, 2.9 eV apart. Aligned by the mean electrostatic potential, HSE06's valence-band top lies 0.23 eV below r²SCAN+rVV10's, and its conduction-band bottom 0.24 eV above r²SCAN+rVV10's, whose gap is 2.41 eV with the supercell's settings. These values leave out spin–orbit coupling, which narrows the ground state's gap by 0.24 eV. Unless it is said below, a deep level stays put while those edges move, so its depth changes by that edge's shift.", "The defect's levels aren't settled, since at a charge of −3 the whole cell rearranged. Started from the same rearrangement, the perfect supercell gains nothing that matters in PBEsol, so the rearrangement is the defect's own, and reaches too far for this cell.", "The study goes on without counting those runs of the defect, so none of the numbers below is settled. As the Fermi level rises through the gap, the defect's charge goes from +1 to −1. (+1/−1) lies 1.85 eV above the valence-band top and 1.03 eV below the conduction-band bottom. It takes more than one electron at once (negative U), and there the charge 0 lies 0.22 eV higher with its electron self-trapped (and its self-interaction taken out). A missing state could only deepen the donor level.", "At a charge of +1, it has 3 Ga at 2.71 to 2.83 Å and 3 F at 3.15 to 3.19 Å, where Te had 3 Ga at 2.63 Å and 3 F at 3.16 Å. At a charge of −1, it has 3 Ga at 2.69 to 3.20 Å and 3 F at 3.21 to 3.25 Å, where Te had 3 Ga at 2.63 Å and 3 F at 3.16 Å, and lies 0.3 Å off the site, and one F atom has moved 1.9 Å away from the defect's site.", "Formation energy, not settled: 1.47 eV with the Fermi level in mid-gap (0.03 eV at the valence-band top and 0.85 eV at the conduction-band bottom), under the conditions of growth that favour the defect most, with chemical potentials, counted from the elements at 0 K, of −1.06 eV for I and −0.19 eV for Te, in equilibrium with I₂ gas at 1000 K and 1 bar, solid Ga₂Te₃ from the Materials Project and solid Ga₇Te₁₀ from the Materials Project. These energies put the crystal 112 meV per atom above its competing phases of other formulas, so it is taken as level with them, which narrows the chemical potentials' range or fixes them.", "At a charge of 0 the defect can capture a hole from the valence-band top, which frees 2.07 eV. Its luminescence isn't settled, since its levels aren't, so these numbers are only for information. The atoms then move, by 6.5 amu^½ Å in mass-weighted distance, and give 0.79 eV to phonons, so the emission peaks at 1.28 eV. Of that relaxation, 0.14 eV is the correction for the cell's size, mostly for the ions' polarisation beyond it. The motion and its forces are only those within the cell. By the forces that set off that motion, the phonons' mean energy is 21 meV, and so the Huang–Rhys factor is 38. That makes the band 0.30 eV wide at half its height in the cold, and 0.49 eV at 300 K. The two states' parabolas cross 0.52 eV up, which is the classical barrier to capture without light. Any error in HSE06's gap passes into these energies. This capture is at the level (+1/0), 2.07 eV above the valence-band top and 0.81 eV below the conduction-band bottom. That isn't among the levels above, since the state at a charge of 0 misses being stable by 0.22 eV where it comes nearest. In that state the electron traps itself. 38% of its orbital is on one Ga, with 16% on one I, 28% in all on two Te and 6% on one F nearby. The Ga's bond to F, of 1.80 Å, lengthens by 0.05 Å, its 2 bonds to Te, of 2.61 Å, lengthen by 0.17 Å, and its bond to I, of 2.71 Å, lengthens by 0.34 Å.", "At a charge of −2 and −3 at least one starting structure didn't settle, or rearranged the whole cell, and is left out.", "These further numbers aren't settled. A state at a charge of −3 isn't counted, since the whole cell rearranged. If it is counted, then by r²SCAN+rVV10's own states, at +1, 0, −1, −2 and −3, without the trapped one, (−1/−3) lies 0.46 eV below the conduction-band bottom.", "The remaining notes are on the crystal's structure and ground state.", "The crystal's relaxation moved far from the starting structure."], "on_the_method": {"known_error": "Twenty donors' levels were 0.15 eV from measured ones on average, but the seven deeper than 0.1 eV were 0.4 off and the worst 1.4; formation energies were 0.5 eV off for Schottky and Frenkel pairs, nearly all in halides, and a like calculation of neutral oxygen vacancies was 0.8 eV off."}}, "run_times": {"this_property": ["Our DFT code, r²SCAN single point, 2 runs (6 atoms): 7 s (72 k-points) and 14 s (280 k-points) on 4 vCPUs (AMD EPYC).", "Our DFT code, r²SCAN single point with band energies, 5 runs (6 atoms): from 7 s (72 k-points, bands at 10 k-points) to 14 s (150 k-points, bands at 4 k-points) on 4 vCPUs, summing to 47 s.", "Our DFT code, HSE06 single point with band energies (6 atoms, 72 k-points, bands at 3 k-points): 42 s on 16 vCPUs (AMD EPYC).", "Our DFT code, r²SCAN DFPT Γ-point phonons, permittivity and Born charges with their ground state (6 atoms, 120 k-points, further k-points of its own for the field's response): 24 s on 16 vCPUs (AMD EPYC).", "pydefect, finite-size charge corrections, 27 runs: 2 to 4 s each on 4 vCPUs, summing to 60 s.", "Its runs, timed or not, include those on the perfect crystal, and any on an element, but not those behind its hull of competing phases."]}}